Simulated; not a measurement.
{"formula": "Cs2CeCu2Se4", "space_group": "C2/m", "property": "electric field gradients and quadrupole couplings", "method": {"name": "r²SCAN+rVV10", "program": "dft", "known_error": "In our tests on 74 crystals, 83 quadrupole couplings of various elements lay typically 10% from the measured ones, and within 25% four times in five, though small ones can be far off."}, "notes": ["The gradients are for atoms at rest. Vzz is the tensor's principal value of largest size. A coupling is the size of eQVzz/h, for the isotope's tabulated quadrupole moment Q (Stone, IAEA, INDC(NDS)-0833, 2021). A site's number counts its element's sites in the structure's order.", "Spin–orbit coupling is left out, which can move the gradients at and beside Ce. In our tests it moved some heavy elements' by next to nothing, and Bi's in Bi₂Se₃ by over half.", "The remaining notes are on the crystal's structure and ground state.", "r²SCAN leaves the 4f electron of trivalent Ce at the Fermi level, which can make an insulator a metal. A partly filled 4f shell has several states in r²SCAN, and a calculation can end in one that is up to 0.1 eV per atom above the lowest.", "r²SCAN+rVV10 puts Cu's and Ag's filled d levels too high, so such a compound's gap is typically 0.6 to 1.1 eV too narrow, and can close."], "caution": "Some of these results are doubtful; see the notes after them.", "values": {"sites": {"Cs": {"Vzz_1e21_V_per_m2": -8.93, "asymmetry": 0.02, "isotope": "133Cs", "quadrupole_coupling_size_MHz": 0.741, "highest_NQR_line_MHz": 0.159}, "Ce": {"Vzz_1e21_V_per_m2": null}, "Cu": {"Vzz_1e21_V_per_m2": -1.29, "asymmetry": 0.58, "Vzz_axis": "along b", "isotope": "63Cu", "quadrupole_coupling_size_MHz": 6.84, "highest_NQR_line_MHz": 3.61}, "Se1": {"Vzz_1e21_V_per_m2": -9.1, "asymmetry": 0.15}, "Se2": {"Vzz_1e21_V_per_m2": 8.16, "asymmetry": 0.02}}}, "structure": {"cell": {"a": 15.109, "b": 4.163, "c": 8.326, "beta": 108.1}, "sites": [["Cs", "4i", 0.1402, 0, 0.5603], ["Ce", "2a", 0, 0, 0], ["Cu", "4i", 0.324, 0, 0.018], ["Se", "4i", 0.1969, 0, 0.1527], ["Se", "4i", 0.4784, 0, 0.2251]], "relaxed_in": "r²SCAN+rVV10", "starting_structure": "a calculated one from the Alexandria database"}, "ground_state": {"method": "r²SCAN+rVV10", "program": "dft", "energy_above_hull_meV_per_atom": 0, "magnetic_order": "none"}, "notes_on_the_results": {"notes": ["In 10²¹ V/m², Vzz comes out as +6.02 (asymmetry 0.83) at Ce. That isn't given as a value, since the f shell may be partly filled, and this calculation can't be relied on for which of its orbitals are filled.", "By Löwdin's projections, Cu's d orbitals hold 9.77 electrons, and dxy + dx²−y² − (dxz + dyz)/2 − dz² is −0.02, with z along the axis of Vzz. These counts move charge from anions to cations, so they compare only between sites with like neighbours, and to about 0.03 electron. A positive imbalance makes Vzz more positive, but uneven p orbitals, which aren't counted, often outweigh it.", "Where the asymmetry is near 1, Vzz's sign and axis say little.", "The remaining notes are on the crystal's structure and ground state.", "Its Ce comes out tetravalent, with no moment, which is doubtful in a compound without N, O, F or Cl: in our tests Ce was trivalent in all 30 such compounds that had a gap and a measured structure, though most of their formulas ask for that. So the real crystal, if it exists, may have moments on Ce, and then a narrower gap or none, whatever the method's usual error."]}, "run_times": {"this_property": ["r²SCAN+rVV10 single point with electric field gradients (9 atoms, 160 k-points): 61 s on 4 vCPUs (Intel Xeon).", "r²SCAN+rVV10 single point (9 atoms, 160 k-points): 61 s on 4 vCPUs (Intel Xeon).", "Together these used 8.1 vCPU-minutes."]}}